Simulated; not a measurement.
{"title": "Later ligand exchange, on hydroxylated hexagonal La₂O₃(0001), with 10.0 OH per nm²: first LaCp₃ binds at O–H and loses Cp as CpH; and in this step the grafted group loses Cp as CpH to another O–H", "sort": "later ligand exchange", "process": "Steps of this sort occur in a precursor's half-cycle of atomic layer deposition. These molecules and this surface are one of many combinations that were calculated for comparison, and need not be a working process.", "equation": "O–H* + O–La(C₅H₅)₂* → (O)₂La(C₅H₅)* + CpH", "notation": "A star marks what is bound to the surface. The atoms before a grafted atom count the surface's hydrogens that its ligands have taken, and it may be bonded to more. Cp is cyclopentadienyl.", "surface": "hydroxylated hexagonal La₂O₃(0001), with 10.0 OH per nm², carrying the product of O–H* + LaCp₃ → O–La(C₅H₅)₂* + CpH. Its La atom is bonded to one O and two OH of the face's own", "molecules": ["LaCp₃, tris(cyclopentadienyl)lanthanum", "CpH, cyclopentadiene"], "series": [{"series": "on several surfaces: first LaCp₃ binds at X–H and loses Cp as CpH; and in this step the grafted group loses Cp as CpH to another X–H", "what_changes": "the surface", "here": "hydroxylated hexagonal La₂O₃(0001), with 10.0 OH per nm²"}, {"series": "on hydroxylated hexagonal La₂O₃(0001), with 10.0 OH per nm²: first LaL₃ binds at O–H and loses L as HL; and in this step the grafted group loses L as HL to another O–H", "what_changes": "the ligand L", "here": "Cp"}, {"series": "on hydroxylated hexagonal La₂O₃(0001), with 10.0 OH per nm²: LaCp₃ loses one Cp after another, the first as it arrives from the gas", "what_changes": "the number of ligands already lost", "here": 1}], "method": {"slab": "The slab was cut from the bulk crystal, with 2 layers of five planes, of which the lowest is held. Water was split on it, at places that were sought with the learned potential PET-MAD and ranked in r²SCAN+rVV10. Its top layer is an oxyhydroxide, with one OH in twelve buried. Its back is bare and relaxed. The cell has r²SCAN+rVV10's own lattice constants. The ending has many forms. This is the lowest that a search found in this cell, and an adsorbate may bring about a lower one. For this record DFT relaxed all but the 45 held atoms of the slab's 128 (La₃₇C₁₀H₂₁O₆₀), in a periodic cell of 11.79 by 11.79 Å at 120° (1.20 nm²) that is 30 Å high.", "dft": "Plane-wave PAW DFT in our DFT code, with a cutoff of 540 eV (around which the plane waves fade out), the Γ point alone, Gaussian smearing of 0.01 eV and a dipole correction. Each gas is one molecule in a box, at the same cutoff. Structures were converged on r²SCAN+rVV10's own forces, to 0.03 eV/Å unless a doubt says otherwise, by our optimiser, in which a learned potential only chooses the next point. Each energy is then a single point with a search for lower electronic states, magnetic ones included. The values in HSE06-D3(BJ), rev-vdW-DF2, RPBE and ωB97M-V are such single points on r²SCAN+rVV10's structures, and not those methods' own minima or saddles. RPBE has no dispersion term, so can put a state that dispersion binds, as it does a large adsorbed molecule, far too high.", "search": "Paths were searched with the potential PET-MAD (PET-MAD-S 1.6, learned from r²SCAN without spin), with D3(BJ) added. From 24 choices of reacting atoms it relaxed 224 poses with the bonds half made, tried to climb from 32 of them to saddles, and drove the bonds from 20 other starts, and found 51 paths, repeats included. The choices were of these sorts: at an OH bonded to three La, with that group's own hydrogen; at an OH bonded to four La, with that group's own hydrogen; at an OH bonded to three La, with the proton of a neighbour, an OH bonded to three La. A second learned potential made 176 further searches for saddles. The path that is given began as the second potential's proposal. 7 of the lowest paths were then tried in DFT. The record gives one that runs downhill from the gas if there is one, and otherwise the lowest, preferring those without side reactions. Each saddle has a negative curvature in DFT, and was followed down on both sides. A lower path, or another reaction altogether, may exist.", "zero_point_terms": "They are harmonic, from the vibrations of 16 atoms at and around the reacting bonds, with all the others held. Each is for r²SCAN+rVV10's own states, and needn't suit a method whose value is between others.", "warnings": "The optimiser's points go through the program's interface for dynamics, which can warn of a trajectory's energy whenever the search jumps to an unrelated structure. A real change of electronic state at a given structure shows against its single point, and is then listed as a doubt."}, "known_errors": ["This sort of step missed our check against measurements. Against 4 measured apparent activation energies, of silanes with silica's OH and of water with Al–CH₃, with zero-point terms added, r²SCAN+rVV10 was off by 0.27 eV on average (31% of their mean size), and too low in 2. On the same structures the error was 0.26 eV (30%) in HSE06-D3(BJ), 0.28 eV (33%) in rev-vdW-DF2, 0.48 eV (56%) in RPBE. Of 5 differences over 0.3 eV between those cases, r²SCAN+rVV10 had the right sign in 3, and was off by 0.45 eV (55%) on average. One reference was measured in supercritical CO₂, and one is our slope through two measured rates. No barrier of a metal precursor, or on a nitride, was checked. As a rough test of energies, one molecule's ligand exchanges in r²SCAN+rVV10 released this share of a whole cycle's measured heat, which includes the film's condensation: 72% for Al₂O₃.", "In 97 random steps of this kind, searched with one potential, a second search with twice the tries found a path more than 0.1 eV lower, or one with no barrier, in 16, where barriers averaged 0.9 eV. Three slower ones hadn't ended, and neither search can find a mechanism that wasn't among its routes.", "On our structures, mostly of non-metals, VASP's single points repeated 133 of r²SCAN+rVV10's barriers to 0.008 eV on average (1% of their mean size), and 159 reaction energies to 0.012 eV (1%). A finer k-mesh moved such values by under 0.01 eV on average (under 1%), and by 0.17 eV at most.", "Energies are electronic ones, extrapolated to no smearing, with no zero-point, thermal or entropy terms and no spin–orbit coupling. They hold for this slab and coverage, and the slab's size wasn't varied for this case."], "reacting_bonds": {"site_and_mechanism": "at an OH bonded to three La, with that group's own hydrogen", "bonds_to_form": ["H98–C119", "La108–O89"], "bonds_to_break": ["O89–H98"], "bonds_free_to_break_or_stay": ["La108–C119", "La108–C120", "La108–C121", "La108–C122", "La108–C123"]}, "outcome": "One saddle was found on the path. The path's largest rise is from the surface before the step to the products apart.", "values": [{"quantity": "barrier", "definition": "The energy of the saddle less that of the surface before the step.", "eV": {"r²SCAN+rVV10": 1.08, "HSE06-D3(BJ)": 1.16, "rev-vdW-DF2": 0.93, "RPBE": 0.93, "ωB97M-V": 1.36}, "agreement": "The slab's 4 methods with dispersion span 0.43 eV, or 40% of r²SCAN+rVV10's value.", "zero_point_term_to_add_eV": {"r²SCAN+rVV10": -0.09}}, {"quantity": "reverse barrier", "definition": "The energy of the saddle less that of the path's end.", "eV": {"r²SCAN+rVV10": 0.03, "HSE06-D3(BJ)": 0.08, "rev-vdW-DF2": 0.04, "RPBE": 0.14, "ωB97M-V": 0.14}, "agreement": "The slab's 4 methods with dispersion span 0.11 eV.", "zero_point_term_to_add_eV": {"r²SCAN+rVV10": -0.07}}, {"quantity": "largest rise", "definition": "Each method's own largest rise from one state to a later one, between the reactants and the products, among the states that it calculated. In r²SCAN+rVV10 it's from the surface before the step to the products apart.", "eV": {"r²SCAN+rVV10": 1.81, "HSE06-D3(BJ)": 1.89, "rev-vdW-DF2": 1.49, "RPBE": 0.93, "ωB97M-V": 2.0}, "agreement": "The slab's 4 methods with dispersion span 0.51 eV, or 28% of r²SCAN+rVV10's value.", "zero_point_term_to_add_eV": {"r²SCAN+rVV10": -0.03}}, {"quantity": "reaction energy", "definition": "The energy of the products apart less that of the surface before the step. It's negative where the step releases energy. The surface after was relaxed from this path's end, and may not be in its lowest form.", "eV": {"r²SCAN+rVV10": 1.81, "HSE06-D3(BJ)": 1.89, "rev-vdW-DF2": 1.49, "RPBE": 0.45, "ωB97M-V": 2.0}, "agreement": "The slab's 4 methods with dispersion agree on the sign, and span 0.51 eV, or 28% of r²SCAN+rVV10's value. RPBE, without dispersion, has the same sign as r²SCAN+rVV10.", "zero_point_term_to_add_eV": {"r²SCAN+rVV10": -0.03}}, {"quantity": "reaction energy to the lowest product found", "definition": "The same equation's energy, to the lowest product of a separate search over sites and conformers, which a learned potential proposed and DFT relaxed. No path to that product was calculated. This case's series take this value. Its route or site, before it relaxed: at an OH bonded to three La, with that group's own hydrogen. In it O101 is bonded to La108, La78 and La80.", "eV": {"r²SCAN+rVV10": 1.75, "HSE06-D3(BJ)": 1.74, "rev-vdW-DF2": 1.39, "RPBE": 0.28, "ωB97M-V": 1.97}, "agreement": "The slab's 4 methods with dispersion agree on the sign, and span 0.58 eV, or 33% of r²SCAN+rVV10's value. RPBE, without dispersion, has the same sign as r²SCAN+rVV10."}, {"quantity": "reaction energy before anything leaves", "definition": "The energy of the path's end less that of the surface before the step.", "eV": {"r²SCAN+rVV10": 1.05, "HSE06-D3(BJ)": 1.08, "rev-vdW-DF2": 0.89, "RPBE": 0.79, "ωB97M-V": 1.21}, "agreement": "The slab's 4 methods with dispersion agree on the sign, and span 0.32 eV, or 30% of r²SCAN+rVV10's value. RPBE, without dispersion, has the same sign as r²SCAN+rVV10.", "zero_point_term_to_add_eV": {"r²SCAN+rVV10": -0.01}}, {"quantity": "desorption energy of what leaves", "definition": "The energy of the products apart less that of the path's end. It includes the surface's relaxation afterwards, and no barrier to it was searched for.", "eV": {"r²SCAN+rVV10": 0.76, "HSE06-D3(BJ)": 0.81, "rev-vdW-DF2": 0.61, "RPBE": -0.34, "ωB97M-V": 0.79}, "agreement": "The slab's 4 methods with dispersion agree on the sign, and span 0.20 eV, or 26% of r²SCAN+rVV10's value. RPBE, without dispersion, has the opposite sign to r²SCAN+rVV10.", "zero_point_term_to_add_eV": {"r²SCAN+rVV10": -0.02}}], "rate_constants": {"about": "log₁₀ of rates in s⁻¹ over one saddle at one site, by harmonic transition-state theory. Each takes its method's energies, and r²SCAN+rVV10's quantum vibrations of the atoms that the zero-point terms cover, with those under 50 cm⁻¹ raised to that. The spread is that of the methods with dispersion. It isn't the whole error, since tunnelling, other paths, anharmonic motion and the other atoms' entropy are left out. None is given where a barrier is too low for the theory, or from a molecule that the method binds by under 3kT. They haven't been checked against measurements, and aren't rates of growth or etching.", "tables": [{"of": "From the surface before the step over the saddle. The products lie above this saddle, so the whole step can be far slower.", "rates": [{"celsius": 100, "log10_per_second": {"r²SCAN+rVV10": -0.7, "HSE06-D3(BJ)": -1.7, "rev-vdW-DF2": 1.4, "RPBE": 1.4, "ωB97M-V": -4.5}, "spread_in_decades": 5.9}, {"celsius": 200, "log10_per_second": {"r²SCAN+rVV10": 2.2, "HSE06-D3(BJ)": 1.3, "rev-vdW-DF2": 3.8, "RPBE": 3.8, "ωB97M-V": -0.8}, "spread_in_decades": 4.6}, {"celsius": 300, "log10_per_second": {"r²SCAN+rVV10": 4.0, "HSE06-D3(BJ)": 3.3, "rev-vdW-DF2": 5.4, "RPBE": 5.4, "ωB97M-V": 1.6}, "spread_in_decades": 3.8}, {"celsius": 400, "log10_per_second": {"r²SCAN+rVV10": 5.3, "HSE06-D3(BJ)": 4.7, "rev-vdW-DF2": 6.4, "RPBE": 6.5, "ωB97M-V": 3.2}, "spread_in_decades": 3.2}]}, {"of": "Backwards from the path's end over the saddle. The molecule can desorb instead, so this doesn't rank gases by how readily they react.", "rates": [{"celsius": 100, "log10_per_second": {"r²SCAN+rVV10": null, "HSE06-D3(BJ)": null, "rev-vdW-DF2": null, "RPBE": null, "ωB97M-V": 11.3}}, {"celsius": 200, "log10_per_second": {"r²SCAN+rVV10": null, "HSE06-D3(BJ)": null, "rev-vdW-DF2": null, "RPBE": null, "ωB97M-V": 11.5}}, {"celsius": 300, "log10_per_second": {"r²SCAN+rVV10": null, "HSE06-D3(BJ)": null, "rev-vdW-DF2": null, "RPBE": null, "ωB97M-V": 11.7}}, {"celsius": 400, "log10_per_second": {"r²SCAN+rVV10": null, "HSE06-D3(BJ)": null, "rev-vdW-DF2": null, "RPBE": null, "ωB97M-V": 11.8}}]}]}, "states": {"about": "All of these are r²SCAN+rVV10's, unless a key names another method. An atom's number is its place in the cell, and a bonded neighbour is any atom within about 1.3 times the sum of the covalent radii, which at a saddle can be a mere contact. Energies count from the surface before the step, with any arriving gas far away. An imaginary wavenumber is from DFT's curvature along a direction that the optimiser's model gave, so its size is a lower limit. A slab's gap and edges are those of the whole thin slab at its k-points, surface states and underside included, so they aren't the material's own. Where a molecule has no bound empty level, its LUMO is a state of its box. The dipole is the whole cell's, and is positive where its positive end is on top.", "in_order": [{"state": "the surface before the step", "is": "a minimum", "energy_eV": 0.0, "lengths_Å": {"H98–C119": 2.47, "La108–O89": 3.63, "O89–H98": 0.96, "La108–C119": 2.91, "La108–C120": 2.93, "La108–C121": 2.95, "La108–C122": 2.96, "La108–C123": 2.92}, "bonded_neighbours_Å": {"O89": "H98 0.96, La75 2.40, La80 2.56, La77 2.62", "H98": "O89 0.96", "La108": "O87 2.30, O101 2.54, O91 2.57, 10 C at 2.87 to 2.96", "C119": "H124 1.08, C120 1.41, C123 1.42, La108 2.91", "C120": "H125 1.08, C121 1.41, C119 1.41, La108 2.93", "C121": "H126 1.08, C122 1.41, C120 1.41, La108 2.95", "C122": "H127 1.08, C121 1.41, C123 1.41, La108 2.96", "C123": "H128 1.08, C122 1.41, C119 1.42, La108 2.92"}, "bader_charges_e": {"O89": -1.32, "H98": 0.56, "La108": 2.0, "C119": -0.17, "C120": -0.15, "C121": -0.14, "C122": -0.11, "C123": -0.15}, "gap_eV": {"r²SCAN+rVV10": 3.76, "HSE06-D3(BJ)": 4.27}, "band_edges_from_the_vacuum_eV": {"r²SCAN+rVV10": {"highest_filled": -5.26, "lowest_empty": -1.51}, "HSE06-D3(BJ)": {"highest_filled": -5.66, "lowest_empty": -1.39}}, "dipole_e_Å": 0.12}, {"state": "the path's start", "is": "a minimum", "energy_eV": 0.0, "lengths_Å": {"H98–C119": 2.27, "La108–O89": 3.62, "O89–H98": 0.96, "La108–C119": 2.93, "La108–C120": 2.95, "La108–C121": 2.96, "La108–C122": 2.92, "La108–C123": 2.91}}, {"state": "the saddle", "is": "a saddle", "energy_eV": 1.08, "lengths_Å": {"H98–C119": 1.2, "La108–O89": 2.45, "O89–H98": 1.56, "La108–C119": 3.44, "La108–C120": 3.4, "La108–C121": 3.25, "La108–C122": 3.24, "La108–C123": 3.39}, "angles_deg": {"O89–H98–C119": 170, "La108–C119–H98": 50, "H98–O89–La108": 87, "C119–La108–O89": 53, "C120–La108–O89": 70, "C121–La108–O89": 92, "C122–La108–O89": 90, "C123–La108–O89": 68}, "imaginary_wavenumber_per_cm": 222, "bonded_neighbours_Å": {"O89": "La75 2.30, La108 2.45, La80 2.56", "H98": "C119 1.20", "La108": "O87 2.25, O101 2.41, O89 2.45, O91 2.63, C109 2.91, C110 2.91, C113 2.94, C111 2.95, C112 2.96", "C119": "H124 1.09, H98 1.20, C123 1.47, C120 1.47", "C120": "H125 1.08, C121 1.36, C119 1.47", "C121": "H126 1.08, C120 1.36, C122 1.45", "C122": "H127 1.08, C123 1.37, C121 1.45", "C123": "H128 1.08, C122 1.37, C119 1.47"}, "bader_charges_e": {"O89": -1.33, "H98": 0.29, "La108": 2.05, "C119": -0.15, "C120": -0.09, "C121": -0.09, "C122": -0.1, "C123": -0.08}, "gap_eV": {"r²SCAN+rVV10": 3.39, "HSE06-D3(BJ)": 4.25}, "dipole_e_Å": 0.3, "other_bonds_since_the_reactants": "La77–O89 parted"}, {"state": "the path's end", "is": "a minimum", "energy_eV": 1.05, "lengths_Å": {"H98–C119": 1.12, "La108–O89": 2.35, "O89–H98": 2.02, "La108–C119": 3.64, "La108–C120": 3.53, "La108–C121": 3.34, "La108–C122": 3.33, "La108–C123": 3.52}, "bonded_neighbours_Å": {"O89": "La75 2.29, La108 2.35, La80 2.55", "H98": "C119 1.12", "La108": "O87 2.25, O89 2.35, O101 2.41, O91 2.65, C110 2.93, C109 2.93, C113 2.97, C111 2.97, C112 2.99", "C119": "H124 1.10, H98 1.12, C123 1.49, C120 1.49", "C120": "H125 1.08, C121 1.35, C119 1.49", "C121": "H126 1.08, C120 1.35, C122 1.46", "C122": "H127 1.08, C123 1.35, C121 1.46", "C123": "H128 1.08, C122 1.35, C119 1.49"}, "bader_charges_e": {"O89": -1.35, "H98": 0.15, "La108": 2.04, "C119": -0.05, "C120": -0.07, "C121": -0.07, "C122": -0.08, "C123": -0.06}, "gap_eV": {"r²SCAN+rVV10": 2.96, "HSE06-D3(BJ)": 3.88}, "dipole_e_Å": 0.45, "other_bonds_since_the_reactants": "La77–O89 parted"}, {"state": "the surface after the step", "is": "a minimum", "lengths_Å": {"La108–O89": 2.3}, "bonded_neighbours_Å": {"O89": "La108 2.30, La75 2.31, La80 2.62", "La108": "O87 2.23, O89 2.30, O101 2.39, O91 2.71, C109 2.91, C113 2.92, C110 2.92, C112 2.95, C111 2.96"}, "bader_charges_e": {"O89": -1.37, "La108": 2.03}, "gap_eV": {"r²SCAN+rVV10": 3.78, "HSE06-D3(BJ)": 4.35}, "band_edges_from_the_vacuum_eV": {"r²SCAN+rVV10": {"highest_filled": -5.14, "lowest_empty": -1.35}, "HSE06-D3(BJ)": {"highest_filled": -5.64, "lowest_empty": -1.29}}, "dipole_e_Å": 0.34, "other_bonds_since_the_reactants": "La77–O89 parted"}, {"state": "the leaving gas", "is": "a molecule of C₅H₆", "lengths_Å": {"H98–C119": 1.1}, "bonded_neighbours_Å": {"H98": "C119 1.10", "C119": "H98 1.10, H124 1.10, C120 1.50, C123 1.50", "C120": "H125 1.08, C121 1.35, C119 1.50", "C121": "H126 1.08, C120 1.35, C122 1.46", "C122": "H127 1.08, C123 1.35, C121 1.46", "C123": "H128 1.08, C122 1.35, C119 1.50"}, "bader_charges_e": {"H98": 0.03, "C119": 0.02, "C120": -0.05, "C121": -0.04, "C122": -0.04, "C123": -0.05}, "homo_lumo_gap_eV": {"r²SCAN+rVV10": 4.15, "HSE06-D3(BJ)": 5.0}}]}, "structures": {"about": "Positions in Å of the reacting groups and the atoms that hold them, with the vacuum along +z. The slab is periodic in its plane, so two bonded atoms may be printed a cell apart. The minima and saddles are r²SCAN+rVV10's.", "the path's start": "La75 -4.02 11.44 15.50; La77 -5.86 7.81 15.73; La80 -1.95 8.00 16.01; O89 -3.99 9.37 16.72; H98 -4.01 9.20 17.66; La108 -2.41 11.84 18.82; C119 -3.94 9.59 19.90; C120 -3.24 10.07 21.03; C121 -3.80 11.31 21.38; C122 -4.82 11.61 20.46; C123 -4.92 10.54 19.54; H124 -3.76 8.62 19.43; H125 -2.45 9.56 21.55; H126 -3.50 11.92 22.22; H127 -5.46 12.49 20.49; H128 -5.63 10.45 18.73", "the saddle": "La75 -4.04 11.36 15.43; La77 -5.89 7.79 15.71; La80 -1.91 8.12 16.13; O89 -3.60 9.80 17.07; H98 -4.50 9.44 18.29; La108 -2.51 11.43 18.54; C119 -5.12 9.34 19.31; C120 -4.16 9.11 20.40; C121 -4.05 10.26 21.14; C122 -4.98 11.24 20.62; C123 -5.65 10.69 19.57; H124 -5.84 8.54 19.09; H125 -3.60 8.20 20.56; H126 -3.39 10.41 21.98; H127 -5.11 12.24 21.01; H128 -6.40 11.17 18.95", "the path's end": "La75 -4.04 11.35 15.44; La77 -5.90 7.78 15.71; La80 -1.91 8.14 16.14; O89 -3.55 9.85 17.09; H98 -4.90 9.30 18.48; La108 -2.50 11.40 18.51; C119 -5.38 9.40 19.48; C120 -4.37 9.21 20.56; C121 -4.18 10.38 21.21; C122 -5.06 11.39 20.63; C123 -5.78 10.83 19.64; H124 -6.21 8.69 19.52; H125 -3.87 8.28 20.77; H126 -3.50 10.55 22.03; H127 -5.12 12.42 20.96; H128 -6.51 11.32 19.00"}, "run_times": ["search for the lowest product with the learned potential PET-MAD and D3(BJ), 2 runs (128 to 139 atoms): 682 to 952 s each on 16 vCPUs (AMD EPYC).", "first guesses at the step's saddles with the learned potential PET-MAD and D3(BJ), 2 runs (128 to 139 atoms): 563 to 842 s each on 16 vCPUs (AMD EPYC).", "relaxations with a learned potential, and not DFT, 2 runs (117 to 128 atoms): 31 to 72 s each on one shared H100.", "checks of the proposed structures with the learned potential PET-MAD and D3(BJ), 3 runs (128 to 139 atoms): 72 to 223 s each on 8 vCPUs (AMD EPYC, Intel Xeon).", "r²SCAN+rVV10 relaxation in our DFT code, with the learned potential PET-MAD choosing the steps, 12 runs (108 to 128 atoms): 58 to 185 s each on 16 vCPUs (AMD EPYC, Intel Xeon).", "r²SCAN+rVV10 single point in our DFT code, with a search for lower electronic states, 17 runs (108 to 128 atoms): 65 to 310 s each on 16 vCPUs (AMD EPYC, AMD EPYC 9755, Intel Xeon, Intel Xeon 6975P-C).", "r²SCAN+rVV10 relaxation of a molecule in our DFT code, with the learned potential PET-MAD choosing the steps (31 atoms): 44 s on 16 vCPUs (AMD EPYC).", "r²SCAN+rVV10 single point of a molecule in our DFT code, with a search for lower electronic states (31 atoms): 30 s on 16 vCPUs (AMD EPYC).", "search for the step's paths with the learned potential PET-MAD and D3(BJ) (128 atoms): 3,571 s on 16 vCPUs (AMD EPYC).", "searches for saddles and their ends with a learned potential, and not DFT, 3 runs (128 atoms): 35 to 166 s each on one shared H100.", "turning groups about their bonds, with no energies: 2 s on 4 vCPUs (AMD EPYC).", "r²SCAN+rVV10 search for saddles and their ends in our DFT code, with the learned potential PET-MAD choosing the steps (128 atoms): 1,221 s on 16 vCPUs (AMD EPYC).", "r²SCAN+rVV10 relaxation of a molecule in our DFT code, with the learned potential PET-MAD choosing the steps, 2 runs (11 atoms): 27 to 32 s each on 8 vCPUs (AMD EPYC).", "r²SCAN+rVV10 single point of a molecule in our DFT code, with a search for lower electronic states, 2 runs (11 atoms): 48 to 58 s each on 8 vCPUs (AMD EPYC, Intel Xeon).", "rev-vdW-DF2 single point in our DFT code, with a search for lower electronic states, 2 runs (117 to 128 atoms): 73 to 98 s each on 16 vCPUs (AMD EPYC, Intel Xeon).", "RPBE single point in our DFT code, with a search for lower electronic states, 2 runs (117 to 128 atoms): 51 to 62 s each on 16 vCPUs (AMD EPYC).", "HSE06-D3(BJ) single point in our DFT code, with a search for lower electronic states, 2 runs (117 to 128 atoms): 256 to 574 s each on 16 vCPUs (AMD EPYC, Intel Xeon).", "ωB97M-V single point in our DFT code, with a search for lower electronic states, 2 runs (117 to 128 atoms): 820 to 1,038 s each on 16 vCPUs (AMD EPYC).", "rev-vdW-DF2 single point of a molecule in our DFT code, with a search for lower electronic states (11 atoms): 20 s on 8 vCPUs (AMD EPYC).", "RPBE single point of a molecule in our DFT code, with a search for lower electronic states (11 atoms): 13 s on 8 vCPUs (AMD EPYC).", "HSE06-D3(BJ) single point of a molecule in our DFT code, with a search for lower electronic states (11 atoms): 25 s on 8 vCPUs (AMD EPYC).", "ωB97M-V single point of a molecule in our DFT code, with a search for lower electronic states (11 atoms): 80 s on 8 vCPUs (AMD EPYC).", "rev-vdW-DF2 single points on 3 structures in our DFT code, with a search for lower electronic states (128 atoms): 329 s on 16 vCPUs (AMD EPYC).", "RPBE single points on 3 structures in our DFT code, with a search for lower electronic states (128 atoms): 167 s on 16 vCPUs (AMD EPYC).", "HSE06-D3(BJ) single points on 3 structures in our DFT code, with a search for lower electronic states (128 atoms): 1,350 s on 16 vCPUs (Intel Xeon).", "ωB97M-V single points on 3 structures in our DFT code, with a search for lower electronic states (128 atoms): 122 s on one H100.", "r²SCAN+rVV10 force constants by finite differences in our DFT code, 4 runs (117 to 128 atoms): 880 to 1,398 s each on 16 vCPUs (AMD EPYC, Intel Xeon).", "r²SCAN+rVV10 force constants by finite differences in our DFT code (11 atoms): 461 s on 8 vCPUs (Intel Xeon)."]}